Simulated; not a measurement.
{"material": "amorphous SiO₂/largely crystalline HfO₂ with an oxide layer of Sn, at 10.9×10¹⁴ cations/cm²", "family": "thinner and thicker dipole layers between amorphous silica and largely crystalline hafnia", "design": {"dopant": "Sn", "codopant": null, "share": 50, "cations": 12}, "added_cations_1e14_per_cm2": {"Sn": 10.88}, "method": "Learned potentials made this structure. NEP89 quenched the two films, and PET-MAD relaxed them, and then, with every mass set to 25 u, melted the middle of the stack at 5000 K, held it at 3200 K for 4.5 ps, cooled it to 1400 K in 9 ps and then to 100 K, and relaxed it. r²SCAN at 500 eV (PAW, Γ point, dipole correction) then relaxed it for up to 12 steps, towards 0.12 eV/Å. Atoms tagged 0 stayed where the potentials put them, and those tagged 2 moved as one body. The undoped stacks' and crystalline oxides' values were calculated beforehand in the DFT code, with the same PAW files. A threshold shift is the vacuum step of a blank, which is the same stack with a layer of HfO₂, less this stack's. The blank's layer has as many cations as this one. What HSE06 adds to the blank is taken from a blank with eight. No cell was tested for whether bonds still join the silica to the hafnia.", "check_against_measurements": "At this dose the method failed its check. With La, Al and Y, mean shifts from the blank were 0.37 V off, where predicting no shift gives 0.29, though the three came out in the measured order. From the stack with no layer, which wasn't the check's zero, they were 0.20 V off. The measured values were interpolated or scaled from other doses, and the other elements and quantities are unchecked at this one. No measured shift was compared for Sn.", "limits": "There is no silicon channel, gate metal or fixed charge, and the layer was put at the interface by hand. The potentials have no explicit long-range electrostatics. PET-MAD's energies favour large dipoles more than r²SCAN's do, so it probably exaggerates differences between layers. The slab's free faces can set its gap. The melt's height is fixed by an assumed volume for each oxide, which the added thickness mostly repeats.", "note": "This is one small glass. Its step scatters from glass to glass by 0.6 to 1.2 V, depending on the layer, so only the mean of many is a prediction. A state's shares are as the DFT code divides it among the atoms, and another division would give other shares.", "zero_of_the_shifts": "The blank only adds HfO₂ to HfO₂, which should shift nothing, yet its vacuum step lies 0.41 ± 0.05 V from that of the stack with no layer, for an unknown cause. So the zero of these shifts is unsure by about that much, and those from the blank were mostly more negative than the measured ones.", "threshold_shift_of_all_cells_V": {"mean": 0.073, "standard_error": 0.07, "cells": 122, "mean_from_the_stack_with_no_layer": 0.473}, "r2SCAN": {"vacuum_step_hafnia_less_silica_eV": -1.036, "slab_gap_eV": 2.167, "highest_filled_state_shares": {"O": 0.95, "Si": 0.0, "Hf": 0.05, "Sn": 0.0}, "lowest_empty_state_shares": {"O": 0.6, "Si": 0.01, "Hf": 0.04, "Sn": 0.36}, "threshold_shift_V": -0.88, "largest_force_left_eV_per_angstrom": 0.085, "dopants": {"Sn": {"effective_coordination_number": 5.09, "oxygen_bond_angstrom": 2.02, "share_of_its_oxygens_on_Si": 0.19, "share_of_its_oxygens_on_Hf": 0.7}}, "Si_O_Si_bridges": 44, "oxygens_on_one_Si": 8, "O_O_bonds": 0}, "structure_from_the_learned_potentials": {"cell_angstrom": [10.5, 10.5, 31.0], "elements": "O Si Si Si O O O Si O O O Si Si O Si O Si Si Si O Si O O Si O O O Si Si O O O O O Si O O Si O O Si O O O O Si O O Si O O O O Si O Si O O O Si Si O O Si O O O O O O O O O O O O O O O Hf O O O Hf O O O Hf O O Hf O Hf O O O O Hf O O O Hf O O Hf O O Hf Hf Hf O O O Hf O Hf O O O O O Hf Hf Hf Hf O O O Hf Hf O O Hf O O O Hf Hf Hf O Hf O O O O O O Sn Sn O Sn Sn O Sn O O O O O O O O Sn O O Sn O O O O O O Sn O O O Sn Sn Sn Sn", "tags": "001111000001101110010001101001100011101001111100110101001111100011011110122121111112121212212111211222211221211221212212121221111222122211212221111111111111111111111111111111111111", "positions_angstrom": [[3.377, 3.662, 6.009], [4.443, 4.417, 6.993], [7.191, 6.66, 9.15], [2.037, 1.887, 10.942], [8.088, 7.853, 9.804], [1.232, 6.656, 12.004], [4.053, 10.207, 8.458], [3.452, 9.07, 7.455], [10.32, 10.194, 5.823], [0.429, 7.787, 7.106], [9.6, 4.135, 7.32], [3.422, 8.994, 12.167], [4.482, 0.109, 9.951], [0.727, 4.237, 5.365], [5.532, 3.183, 12.525], [3.332, 1.08, 10.483], [0.711, 8.046, 11.341], [1.226, 7.245, 8.454], [0.24, 4.218, 8.439], [1.307, 7.366, 17.576], [5.361, 7.169, 6.937], [0.87, 9.965, 8.277], [9.397, 2.346, 5.332], [8.636, 9.158, 10.629], [0.714, 1.249, 10.219], [4.699, 8.564, 6.551], [8.133, 2.266, 10.684], [9.644, 3.925, 5.734], [10.428, 0.563, 8.953], [1.845, 9.172, 11.656], [9.178, 10.227, 9.529], [4.219, 6.012, 6.87], [7.773, 5.666, 7.965], [6.551, 6.678, 5.945], [10.16, 2.75, 14.048], [4.719, 3.464, 11.145], [10.127, 3.708, 9.819], [0.819, 9.331, 6.777], [10.046, 5.034, 17.187], [2.749, 7.837, 8.292], [1.814, 3.294, 6.212], [7.61, 10.123, 11.454], [10.042, 2.871, 12.412], [2.102, 1.901, 12.616], [6.624, 5.656, 15.347], [2.802, 6.126, 12.031], [6.019, 4.172, 6.6], [0.948, 5.666, 8.55], [7.035, 1.11, 11.088], [5.928, 0.85, 9.916], [9.992, 1.498, 7.699], [9.742, 8.621, 11.722], [1.41, 1.772, 5.801], [3.665, 4.157, 10.095], [2.364, 9.515, 6.326], [7.235, 5.285, 6.455], [3.664, 7.425, 12.515], [2.257, 3.39, 10.401], [0.558, 7.834, 9.769], [9.235, 3.405, 11.128], [7.271, 5.537, 11.822], [4.112, 3.984, 8.518], [5.928, 7.349, 8.465], [10.37, 1.303, 6.118], [6.624, 5.741, 10.357], [7.092, 0.895, 15.964], [1.483, 3.366, 7.81], [6.274, 1.756, 12.372], [4.473, 9.346, 10.973], [8.719, 4.886, 11.555], [3.353, 5.698, 10.531], [8.346, 4.826, 5.339], [3.171, 6.555, 19.65], [3.317, 5.337, 23.851], [10.316, 0.086, 23.848], [3.46, 4.423, 15.775], [6.815, 7.865, 23.66], [7.161, 3.547, 16.964], [3.142, 1.514, 19.835], [1.623, 5.27, 20.492], [5.346, 6.587, 21.932], [10.446, 6.38, 19.938], [1.202, 8.686, 20.033], [10.317, 3.863, 25.236], [1.941, 6.403, 15.309], [8.565, 2.57, 25.608], [8.569, 6.892, 22.042], [1.566, 1.2, 24.13], [1.595, 1.214, 21.94], [5.065, 7.822, 25.616], [3.317, 3.862, 25.233], [4.972, 5.4, 17.633], [5.068, 1.199, 24.13], [6.668, 9.735, 21.031], [3.527, 4.35, 20.755], [4.989, 1.671, 21.871], [3.315, 2.611, 23.647], [3.192, 1.276, 17.401], [1.394, 6.598, 22.003], [1.57, 5.01, 25.667], [3.316, 0.084, 23.845], [8.566, 6.455, 24.148], [1.565, 2.569, 25.601], [10.133, 9.841, 21.366], [2.886, 6.018, 16.98], [8.566, 10.266, 25.664], [10.317, 5.339, 23.855], [6.902, 7.768, 21.425], [10.315, 9.119, 25.243], [6.641, 1.622, 17.717], [2.259, 10.164, 18.179], [5.066, 2.568, 25.602], [10.309, 2.615, 23.649], [8.526, 0.011, 20.242], [5.067, 5.009, 25.666], [10.339, 7.836, 21.484], [10.307, 7.866, 23.661], [8.564, 7.823, 25.622], [7.93, 6.322, 17.625], [6.815, 2.613, 23.648], [2.855, 1.492, 15.359], [8.566, 1.203, 24.133], [7.005, 2.883, 21.512], [5.068, 6.451, 24.144], [6.818, 3.862, 25.236], [8.513, 1.352, 21.946], [4.064, 7.786, 17.343], [8.662, 3.906, 21.638], [5.03, 0.294, 20.257], [3.316, 9.118, 25.24], [6.818, 5.338, 23.852], [1.567, 10.265, 25.661], [10.193, 2.729, 21.504], [5.065, 10.265, 25.662], [1.564, 7.823, 25.614], [8.568, 5.011, 25.668], [0.46, 7.606, 15.578], [1.313, 0.189, 20.171], [6.816, 9.117, 25.242], [1.437, 3.798, 21.93], [1.566, 6.452, 24.144], [6.817, 0.085, 23.848], [3.314, 7.863, 23.659], [3.799, 9.33, 20.371], [6.941, 1.6, 19.851], [0.226, 3.8, 19.832], [3.494, 10.01, 13.4], [5.397, 4.07, 16.022], [9.554, 7.209, 18.438], [9.261, 6.427, 14.987], [0.586, 3.592, 17.934], [3.115, 2.621, 21.598], [10.484, 1.186, 14.376], [2.817, 8.374, 18.872], [1.132, 9.157, 14.759], [6.207, 4.219, 20.359], [10.18, 1.293, 19.828], [5.07, 0.339, 18.253], [0.879, 3.646, 14.665], [3.001, 4.858, 12.947], [8.639, 9.096, 14.474], [8.652, 8.365, 19.918], [6.045, 7.103, 17.517], [6.671, 8.348, 16.084], [4.82, 2.512, 17.16], [2.756, 3.37, 14.188], [9.645, 8.562, 16.984], [8.833, 3.348, 14.759], [2.129, 4.727, 18.315], [7.266, 6.964, 12.582], [6.072, 7.216, 19.533], [4.813, 3.105, 14.017], [8.192, 9.825, 16.265], [6.49, 4.459, 12.718], [8.117, 0.08, 18.184], [1.318, 1.91, 17.538], [4.909, 5.643, 20.179], [8.45, 4.831, 16.023], [7.59, 7.419, 14.43], [1.787, 0.34, 14.055]]}, "structure_after_r2SCAN": {"cell_angstrom": [10.5, 10.5, 31.0], "elements": "O Si Si Si O O O Si O O O Si Si O Si O Si Si Si O Si O O Si O O O Si Si O O O O O Si O O Si O O Si O O O O Si O O Si O O O O Si O Si O O O Si Si O O Si O O O O O O O O O O O O O O O Hf O O O Hf O O O Hf O O Hf O Hf O O O O Hf O O O Hf O O Hf O O Hf Hf Hf O O O Hf O Hf O O O O O Hf Hf Hf Hf O O O Hf Hf O O Hf O O O Hf Hf Hf O Hf O O O O O O Sn Sn O Sn Sn O Sn O O O O O O O O Sn O O Sn O O O O O O Sn O O O Sn Sn Sn Sn", "tags": "001111000001101110010001101001100011101001111100110101001111100011011110122121111112121212212111211222211221211221212212121221111222122211212221111111111111111111111111111111111111", "positions_angstrom": [[3.377, 3.662, 6.009], [4.443, 4.417, 6.993], [7.174, 6.637, 9.146], [2.034, 1.849, 10.908], [8.077, 7.815, 9.824], [1.169, 6.626, 11.962], [4.053, 10.207, 8.458], [3.452, 9.07, 7.455], [10.32, 10.194, 5.823], [0.429, 7.787, 7.106], [9.6, 4.135, 7.32], [3.411, 8.921, 12.168], [4.475, 0.054, 9.962], [0.727, 4.237, 5.365], [5.476, 3.107, 12.501], [3.329, 1.02, 10.511], [0.682, 8.033, 11.328], [1.226, 7.245, 8.454], [0.24, 4.218, 8.439], [1.048, 7.235, 17.402], [5.361, 7.169, 6.937], [0.87, 9.965, 8.277], [9.397, 2.346, 5.332], [8.624, 9.141, 10.617], [0.701, 1.226, 10.22], [4.699, 8.564, 6.551], [8.091, 2.246, 10.675], [9.644, 3.925, 5.734], [10.428, 0.563, 8.953], [1.825, 9.146, 11.678], [9.178, 10.211, 9.524], [4.219, 6.012, 6.87], [7.773, 5.666, 7.965], [6.551, 6.678, 5.945], [10.035, 2.593, 13.996], [4.687, 3.417, 11.118], [10.115, 3.685, 9.808], [0.819, 9.331, 6.777], [9.731, 4.885, 17.098], [2.749, 7.837, 8.292], [1.814, 3.294, 6.212], [7.598, 10.095, 11.45], [10.0, 2.862, 12.381], [2.042, 1.829, 12.573], [6.4, 5.517, 15.202], [2.72, 6.066, 12.008], [6.019, 4.172, 6.6], [0.948, 5.666, 8.55], [7.015, 1.074, 11.085], [5.914, 0.796, 9.917], [9.992, 1.498, 7.699], [9.726, 8.616, 11.715], [1.41, 1.772, 5.801], [3.647, 4.134, 10.078], [2.364, 9.515, 6.326], [7.235, 5.285, 6.455], [3.604, 7.345, 12.519], [2.249, 3.343, 10.361], [0.55, 7.852, 9.755], [9.196, 3.388, 11.096], [7.193, 5.462, 11.761], [4.112, 3.984, 8.518], [5.928, 7.349, 8.465], [10.37, 1.303, 6.118], [6.564, 5.669, 10.294], [6.838, 0.748, 15.787], [1.483, 3.366, 7.81], [6.225, 1.683, 12.365], [4.453, 9.274, 10.966], [8.667, 4.868, 11.511], [3.315, 5.67, 10.517], [8.346, 4.826, 5.339], [2.899, 6.383, 19.432], [3.014, 5.196, 23.638], [10.013, -0.055, 23.635], [3.267, 4.351, 15.634], [6.513, 7.723, 23.448], [6.929, 3.388, 16.809], [2.882, 1.345, 19.637], [1.351, 5.122, 20.296], [5.054, 6.411, 21.722], [10.172, 6.227, 19.749], [0.965, 8.561, 19.884], [10.014, 3.722, 25.024], [1.647, 6.259, 15.142], [8.262, 2.428, 25.396], [8.275, 6.743, 21.831], [1.263, 1.058, 23.918], [1.296, 1.074, 21.699], [4.762, 7.68, 25.404], [3.014, 3.72, 25.021], [4.742, 5.294, 17.5], [4.765, 1.058, 23.918], [6.4, 9.586, 20.856], [3.248, 4.179, 20.524], [4.694, 1.521, 21.676], [3.012, 2.469, 23.435], [2.969, 1.132, 17.302], [1.108, 6.455, 21.792], [1.267, 4.868, 25.455], [3.013, -0.058, 23.632], [8.263, 6.314, 23.935], [1.263, 2.428, 25.389], [9.833, 9.702, 21.156], [2.624, 5.917, 16.807], [8.264, 10.125, 25.452], [10.014, 5.198, 23.643], [6.607, 7.618, 21.245], [10.012, 8.978, 25.031], [6.375, 1.475, 17.546], [2.011, 9.995, 18.001], [4.763, 2.427, 25.39], [10.006, 2.473, 23.437], [8.235, -0.148, 20.063], [4.764, 4.867, 25.454], [10.055, 7.693, 21.286], [10.004, 7.725, 23.449], [8.261, 7.682, 25.41], [7.639, 6.206, 17.448], [6.512, 2.471, 23.436], [2.684, 1.397, 15.26], [8.263, 1.061, 23.921], [6.723, 2.74, 21.315], [4.766, 6.31, 23.932], [6.515, 3.72, 25.023], [8.22, 1.217, 21.742], [3.814, 7.676, 17.161], [8.373, 3.765, 21.397], [4.778, 0.142, 20.079], [3.014, 8.976, 25.027], [6.515, 5.196, 23.64], [1.265, 10.123, 25.449], [9.906, 2.594, 21.289], [4.762, 10.123, 25.45], [1.261, 7.682, 25.402], [8.265, 4.869, 25.456], [0.221, 7.522, 15.426], [0.996, 0.071, 19.921], [6.514, 8.976, 25.03], [1.159, 3.664, 21.742], [1.264, 6.311, 23.932], [6.514, -0.057, 23.635], [3.011, 7.721, 23.447], [3.628, 9.129, 20.18], [6.648, 1.436, 19.658], [0.0, 3.628, 19.613], [3.48, 9.931, 13.407], [5.174, 3.96, 15.932], [9.269, 7.033, 18.257], [9.048, 6.248, 14.844], [0.344, 3.434, 17.701], [2.824, 2.472, 21.394], [10.365, 1.012, 14.197], [2.573, 8.228, 18.727], [1.051, 9.023, 14.637], [5.924, 4.044, 20.126], [9.852, 1.158, 19.617], [4.813, 0.18, 18.065], [0.728, 3.455, 14.708], [2.832, 4.756, 12.871], [8.54, 8.902, 14.386], [8.375, 8.208, 19.712], [5.776, 7.015, 17.362], [6.445, 8.247, 15.923], [4.566, 2.413, 17.065], [2.593, 3.258, 14.099], [9.403, 8.438, 16.862], [8.685, 3.122, 14.712], [1.87, 4.577, 18.079], [7.11, 6.899, 12.494], [5.791, 7.086, 19.36], [4.691, 3.04, 13.95], [7.98, 9.714, 16.107], [6.465, 4.361, 12.675], [7.85, -0.056, 18.004], [1.062, 1.714, 17.451], [4.643, 5.476, 19.964], [8.209, 4.668, 15.864], [7.394, 7.279, 14.355], [1.698, 0.207, 13.944]]}, "run_times": ["melt and quench of 2 cells with the learned potential PET-MAD, 64 runs (180 atoms): 2,368 to 6,278 s each on 4 vCPUs (AMD EPYC, Intel Xeon).", "r²SCAN relaxation, 126 runs (180 atoms): 95 to 953 s each on 16 vCPUs (AMD EPYC, Intel Xeon).", "HSE06 single point, 4 runs (180 atoms): 495 to 912 s each on 16 vCPUs (AMD EPYC, Intel Xeon)."]}